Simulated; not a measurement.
{"formula": "Na2BaPuBr8", "space_group": "P2/m", "property": "effective masses", "method": {"name": "r²SCAN+rVV10 without spin–orbit coupling or phonons, as the bare bands' conductivity masses, averaged over each edge's carriers at 300 K", "program": "The DFT code and BoltzTraP2 26.3.1", "known_error": "We have no test on magnets or on bands as narrow as its electrons', whose masses depend strongly on the functional, and whose real carriers often hop as small polarons."}, "notes": ["A carrier's mass is the harmonic mean over directions.", "The distance to the next band is the least at one k-point, among the states within 0.1 eV of the edge.", "A density-of-states mass is that of one band with both spins which would hold as many carriers.", "The moments are held in their order, which a real crystal may have lost at 300 K. Another order, even of nearly the same energy, can halve or double a heavy mass.", "Values are capped at 50 mₑ. A heavier mass is only rough, and the interpolation's noise can make it far too light.", "In reality an actinide's 5f bands are much changed by spin–orbit coupling and by correlation, which are left out, so the figures for any edge that is made of them are only a rough guide.", "Coordinates of k are in the reciprocal axes of the conventional cell.", "The remaining notes are on the crystal's structure and ground state.", "A partly filled 5f shell has several states in r²SCAN, and a calculation can end in one that is up to 0.1 eV per atom above the lowest, with another gap and another ranking of the magnetic orders.", "r²SCAN puts the filled 5f levels of plutonium too high and the empty ones too low, so the real gap may be much wider than r²SCAN's, as it was by 1.5 to 2 eV in our tests of three dioxides.", "r²SCAN+rVV10 can choose the wrong magnetic order, or give one to a crystal that really has none."], "caution": "Some of these results are doubtful; see the notes after them.", "structure": {"cell": {"a": 6.825, "b": 9.123, "c": 6.674, "beta": 91.29}, "sites": [["Na", "2i", 0, 0.2422, 0], ["Ba", "1g", 0.5, 0, 0.5], ["Pu", "1h", 0.5, 0.5, 0.5], ["Br", "2m", 0.2423, 0, 0.1154], ["Br", "2n", 0.2562, 0.5, 0.1656], ["Br", "4o", 0.2544, 0.2869, 0.6495]], "relaxed_in": "r²SCAN+rVV10", "starting_structure": "a calculated one from the Alexandria database"}, "values": {"electron_mass_mₑ": 22, "electron_masses_by_direction_mₑ": {"at 13° from the normal to the bc plane": 8.5, "at 13° from c": "over 50", "along b": "over 50"}, "electron_density_of_states_mass_mₑ": 9.1, "effective_density_of_conduction_states_at_300_K_per_cm3": 6.9e+20, "conduction_bottom_at": "zone-boundary point k = (0.5, 0.5, 0)", "distance_to_the_next_conduction_band_of_its_spin_eV": 0.19, "distance_to_the_conduction_bottom_of_the_other_spin_eV": 1.16, "hole_mass_mₑ": 1.5, "hole_masses_by_direction_mₑ": {"at 14° from [101]": 0.55, "at 15° from [10−1]": 4.8, "along b": "over 50"}, "hole_density_of_states_mass_mₑ": 3.4, "effective_density_of_valence_states_at_300_K_per_cm3": 1.6e+20, "valence_top_at": "Γ", "distance_to_the_next_valence_band_of_its_spin_eV": 0.52, "distance_to_the_valence_top_of_the_other_spin_eV": 0.01}, "ground_state": {"method": "r²SCAN+rVV10", "program": "dft", "energy_above_hull_meV_per_atom": 74, "magnetic_order": "ferromagnetic", "kind_of_order_is_decided_in_this_method": false}, "notes_on_the_results": {"notes": ["Electrons, whose edge lies at the zone-boundary point k = (0.5, 0.5, 0): 8.52 mₑ at 13° from the normal to the bc plane, 52 at 13° from c and 5300 along b, with a harmonic mean of 21.9. Their density-of-states mass, that of one band with both spins which would hold as many carriers as all their valleys do, is 9.14 mₑ. At the edge's own wavevector, the next band of its spin lies 0.32 eV higher. Among the states within 0.1 eV of the edge, that vertical distance falls to about 0.19 eV. The other spin's edge lies about 1.16 eV higher.", "Holes, whose edge lies at Γ: 0.55 mₑ at 14° from [101], 4.76 at 15° from [10−1] and 4400 along b, with a harmonic mean of 1.48. Their density-of-states mass, that of one band with both spins which would hold as many carriers as all their valleys do, is 3.40 mₑ. At the edge's own wavevector, the next band of its spin lies 0.67 eV lower. Among the states within 0.1 eV of the edge, that vertical distance falls to about 0.52 eV. The other spin's edge lies about 0.01 eV lower.", "HSE06 puts the conduction bottom at zone-boundary point k = (0.5, 0, 0), so the electrons' masses may differ from these.", "The gap of these bands, 0.16 eV, is well under HSE06's, 1.05, so their edges may be other states than the real ones, or have other shapes.", "The remaining notes are on the crystal's structure and ground state.", "The ground state's moments on plutonium are the spins alone, without the orbital moments that spin–orbit coupling brings. The real moments on plutonium, and their order, may be quite different, or they may vanish.", "The magnetic order is undecided, since the lowest states are too close to rank with confidence."]}, "run_times": {"this_property": ["r²SCAN+rVV10 single point with band energies, 6 runs (12 atoms, 96 k-points, spin-polarised): from 96 s (bands at 48 k-points) to 7.0 min (bands at 320 k-points) on 16 vCPUs (Intel Xeon), summing to 20 min.", "BoltzTraP2, band interpolation and Boltzmann transport (12 atoms, 7 bands, 550 irreducible k-points): 5 s on 4 vCPUs (AMD EPYC).", "Together these used 5.4 vCPU-hours."]}}